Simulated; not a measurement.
{"property": "migration barrier of a dopant or an impurity", "host": "WSe2", "host_structure": "bulk 2H", "guest": "Ar", "defect": "interstitial Ar", "charge": 0, "unpaired_electrons": 0, "choice_of_charge": "Only this charge was tried. It needn't be the stable one at a given Fermi level.", "definition": "The highest point of the lowest path that was found on which the guest can travel without end in at least one direction, counted from the defect's lowest form (a form is a relaxed local minimum), at a fixed charge and spin. As for diffusion in equilibrium, the path needn't pass through that form, though a guest that starts there has to get out of it first. The guest may take a host atom's site while that atom stays beside it (within 3.3 Å for the lowest form, unless the path has a lower one, and about 4.7 Å on the way, or 0.3 Å more in the larger cell). It leaves out the energy to form the defect, and any trapping at others.", "method": "Plane-wave PAW DFT in our DFT code, on the host's measured lattice (Schutte et al., 1987, doi:10.1016/0022-4596(87)90057-0), with the supercell fixed and all atoms free, but for one far atom in each layer, whose two coordinates along the layer were fixed to keep the layers in register. Forms were relaxed from many starts and joined by climbing-image elastic bands, in r²SCAN at 420 eV, in 72 sites with one mean-value k-point. The search then went on from its low forms and hops in 192 sites with one mean-value k-point. In all it took 59 relaxations and 19 bands in r²SCAN. r²SCAN's barrier is from single points on the deciding structures, at 520 eV with 2×2×2 k-points. HSE06's adds to each of those the change from r²SCAN to HSE06 in the 72-site cell, where both relaxed the forms and the bands. HSE06 had no search of its own. The barrier has no spin polarisation. Single points at 420 eV, with the searches' k-points, then tested the lowest form and the highest saddle against r²SCAN's triplet and, if that lay under 2.5 eV above, against a start with opposite spins. Warnings about magnetism can come from those. There is no zero-point, thermal, spin–orbit or added dispersion term.", "known_errors": "Against measured barriers of interstitials, r²SCAN missed 13 in covalent semiconductors, mostly silicon, by 0.11 eV on average (at worst 0.75 too low); 5 of H, Li and He in TiO₂, SnO₂ and In₂O₃ by 0.42 eV on average (at worst 1.15 too low); and 10 loosely measured ones, most in nitrides, by 0.43 eV on average (at worst 1.15 too low). HSE06 did about as well. None was of a halogen or in HfO₂, ZrO₂ or Al₂O₃, and a measured barrier can include trapping or be along a harder direction. The search can miss a lower form or path. A second one, with other random starts and twice the effort, moved 3 of 97 barriers by over 0.1 eV. VASP, on the same structures, came within 0.02 eV of 18 r²SCAN barriers of closed-shell defects in hosts with a gap, on average, and 0.11 at worst.", "doubts": ["Some of these results are doubtful; see the notes after them."], "migration_barrier_eV": {"r2SCAN": 1.6, "HSE06": 1.6}, "r2SCAN_barrier_is_for_travel": "within the (0 0 1) plane", "directions": {"about": "These are r²SCAN's as relaxed, and those by extent count from form A. Directions and planes are in the conventional cell, and stand for their equivalents, which together may span more dimensions than one path does. All but the lowest had a lighter search, and so are upper bounds.", "r2SCAN_barriers_by_extent_of_travel_eV": {"within the (0 0 1) plane": 1.6}}, "path": {"about": "Structures and energies here are r²SCAN's as relaxed, before the final single points, and energies count from form A. A letter stands for all of a form's copies by symmetry, and a hop may be taken either way. Up to five of the lowest forms are listed, with those on the path. Other atoms than those named may lie well off their sites.", "forms": {"A": {"r2SCAN_energy_eV": 0.0, "is": "Ar between the sites. Nearest to the guest are 6 Se at 2.73 Å."}, "B": {"r2SCAN_energy_eV": 7.43, "is": "Ar 0.7 Å from a site of W, with a displaced W atom 2.3 Å from it. Nearest to the guest are 1 W at 2.26 Å, 2 Se at 2.69 Å and 2 W at 2.81 Å."}}, "hops": [{"hop": 1, "between": ["A", "A"], "largest_moves": "Ar by 3.3 Å", "r2SCAN_energies_along_it_eV": [0.0, 0.19, 0.86, 1.6, 1.19, 0.4, 0.06, 0.0], "is_the_highest": true}], "a_sequence_of_hops_that_repeats": [1], "at_the_highest_saddle": "Nearest to the guest are 2 Se at 2.50 Å and 4 Se at 3.03 to 3.04 Å."}, "r2SCAN_as_relaxed_by_sites_in_the_supercell_eV": {"72": 1.92, "192": 1.6, "72, for the larger cell's form and saddle": 1.92}, "structures": {"about": "The cells are the host's measured ones. The atoms are those within 4.5 Å of the guest, in Å from it, as r²SCAN relaxed them. The saddle needn't lie beside the lowest form.", "space_group": "P6_3/mmc (194)", "conventional_cell_ang": [[3.282, 0.0, 0.0], [-1.641, 2.842, 0.0], [0.0, 0.0, 12.96]], "supercell_ang": [[13.128, 0.0, 0.0], [-6.564, 11.369, 0.0], [0.0, 0.0, 25.92]], "lowest_form": ["Ar 0.00 0.00 0.00", "Se 0.00 2.00 1.86", "Se -1.73 1.00 -1.86", "Se 1.73 -1.00 1.86", "Se 0.00 -2.00 -1.86", "Se 1.74 1.00 -1.86", "Se -1.74 -1.00 1.86", "W 0.00 1.91 -3.44", "W 1.65 0.95 3.44", "W -1.65 0.95 3.44", "W 1.65 -0.96 -3.44", "W -1.65 -0.96 -3.44", "W 0.00 -1.91 3.44", "Se 3.26 1.88 1.72", "Se 0.00 3.76 -1.72", "Se -3.26 1.88 1.72", "Se 3.26 -1.88 -1.72", "Se -3.26 -1.89 -1.72", "Se 0.00 -3.77 1.72"], "highest_saddle": ["Ar 0.00 0.00 0.00", "Se 1.07 -0.62 -2.17", "Se -1.07 0.62 2.17", "Se -0.75 2.30 -1.83", "Se 0.75 -2.30 1.83", "Se -2.37 -0.49 -1.83", "Se 2.37 0.49 1.83", "W -0.74 0.43 -3.55", "W 0.74 -0.43 3.55", "Se -0.71 -3.31 -1.82", "Se 0.71 3.31 1.82", "Se -2.51 -2.28 1.82", "Se 2.51 2.28 -1.82"]}, "notes_on_the_results": {"doubts": ["r²SCAN's barrier changed by -0.32 eV from the smaller supercell to the larger, so it may not be converged in the cell's size. The larger has twice as many layers but is only 15% wider, so the guest is hardly more dilute along them."]}, "warnings_in_any_run_including_those_set_aside": {"cutoff_below_recommended": "The cutoff of 420 eV is below the recommended 510 eV.", "neb_end_point": "The first end point has a residual force of 0.0592 eV/Å, so the barrier from this end point is underestimated.", "neb_electronic_states": "The barrier may be based on energies from two different electronic states.", "lost_moment": "An atom or the cell lost its initial magnetic moment.", "no_starting_moments": "The calculation may have missed a lower-energy magnetic state."}, "run_times": ["a first look at one charge, with several r²SCAN relaxations side by side, in our DFT code (73 atoms): 320 s on 16 vCPUs (AMD EPYC).", "a stretch of the search, which is many r²SCAN relaxations and elastic bands, in our DFT code, 2 runs (73 atoms): 153 to 6,518 s each on 16 vCPUs (AMD EPYC).", "r²SCAN single point, in our DFT code, 2 runs (73 atoms): 34 to 36 s each on 16 vCPUs (AMD EPYC).", "a stretch of the search, which is many r²SCAN relaxations and elastic bands, in our DFT code (193 atoms): 4,096 s on 32 vCPUs (AMD EPYC).", "r²SCAN single point, at the higher cutoff and on the finer mesh, in our DFT code, 2 runs (193 atoms): 582 to 601 s each on 16 vCPUs (AMD EPYC).", "relaxations in r²SCAN and then in HSE06, in our DFT code (73 atoms): 159 s on 16 vCPUs (AMD EPYC).", "elastic bands in r²SCAN and then in HSE06, with their ends' relaxations, in our DFT code (73 atoms): 967 s on 16 vCPUs (AMD EPYC).", "HSE06 single point, in our DFT code (73 atoms): 156 s on 16 vCPUs (AMD EPYC).", "r²SCAN single points that test a closed shell against spin-polarised states, in our DFT code (193 atoms): 691 s on 32 vCPUs (AMD EPYC).", "r²SCAN and HSE06 single points that test a closed shell against spin-polarised states, in our DFT code, 2 runs (73 atoms): 991 to 1,162 s each on 16 vCPUs (AMD EPYC)."]}